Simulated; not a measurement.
{"formula": "TaCoIr", "space_group": "C2/m", "property": "magnetic ground state among collinear orders", "method": {"name": "r²SCAN", "program": "dft", "known_error": "On metals of V to Ni other than oxides and halides in our tests, it told rightly whether a magnet has a net moment or is an antiferromagnet in 82 of 96, made strong magnets' net moments 14% too large on average, and gave moments to 13 of 22 that have no magnetic order. Its competing phases and elements may have used any of our builds. Put on one zero, their energies agreed within 0.13 meV per atom in nine of ten, but about one magnetic run in fifty ended in another state."}, "notes": ["The moments are spins alone, and a site's is that within a sphere whose radius is about 0.4 of its atom's shortest bond.", "A label such as Co1 counts that element's sites, in the structure's order.", "The values with spin–orbit coupling rest on a further run, with no atom moved and the spins started along c. All the others leave it out.", "The polarisation is averaged over about 0.1 eV.", "Moments that are too large can reverse the polarisation's sign, as they do in iron.", "In our tests r²SCAN made most magnetic metals' net moments too large, a few by over half. A weak moment can be several times too large, and even a large one may not be real."], "caution": "Some of these results are doubtful; see the notes after them.", "structure": {"cell": {"a": 8.255, "b": 4.113, "c": 5.283, "beta": 102.45}, "sites": [["Ta", "4i", 0.3578, 0, 0.194], ["Co", "2a", 0, 0, 0], ["Co", "2c", 0, 0, 0.5], ["Ir", "4i", 0.3152, 0, 0.6881]], "relaxed_in": "r²SCAN", "starting_structure": "a calculated one from the Alexandria database"}, "values": {"magnetic_order": "ferromagnetic", "kind_of_order_is_decided_in_this_method": true, "net_moment_μB_per_formula_unit": 1.4, "magnetisation_T": 0.37, "site_moments_μB": {"Ta": -0.06, "Co1": 1.61, "Co2": 1.71}, "spin_polarisation_at_fermi_level_percent": 18, "with_spin_orbit": {"sizes_of_spin_moments_μB": {"Co": 1.67}, "net_spin_moment_μB_per_formula_unit": 1.43}, "without_it_on_the_same_k_points": {"sizes_of_spin_moments_μB": {"Co": 1.67}, "net_spin_moment_μB_per_formula_unit": 1.42}, "list_of_orders": [{"order": "parallel spins", "energy_meV_per_magnetic_atom": 0}, {"order": "spins opposed in none of the Co1–Co2 pairs at 2.64 Å, half of the Co1–Co1 pairs at 4.11 Å and 1/4 at 4.61 Å", "energy_meV_per_magnetic_atom": 25}, {"order": "spins opposed in half of the Co1–Co2 pairs at 2.64 Å, none of the Co1–Co1 pairs at 4.11 Å and none at 4.61 Å", "energy_meV_per_magnetic_atom": 50}, {"order": "spins opposed in all of the Co1–Co2 pairs at 2.64 Å, all of the Co1–Co1 pairs at 4.11 Å and half at 4.61 Å", "energy_meV_per_magnetic_atom": 109}]}, "ground_state": {"method": "r²SCAN", "program": "dft", "energy_above_hull_meV_per_atom": 0}, "notes_on_the_results": {"notes": ["By their coarse meshes of k-points, the list's energies can be several meV off.", "This is the lowest state found from 11 collinear starts. The list's distances and energies, per Co, are from rougher runs with fewer k-points, on the structure relaxed from parallel spins. With the two compared states relaxed and with the full k-points, the best other state of short period (spins opposed in none of the Co1–Co2 pairs at 2.64 Å, all of Co1–Co1 at 4.11 Å and half at 4.61 Å) lies 57 meV per Co higher. An order that turns over less often, as with two layers up and two down, or unevenly, as with one spin in four, lies closer to parallel spins, at +24 meV per Co with the full k-points, but isn't counted as the best other state. At least one more order whose period is longer than the shortest in its direction lies closer too, and isn't counted either. The list leaves out further states, from +58 up."]}}